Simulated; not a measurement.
{"formula": "Sc10Bi3Te3", "space_group": "P-62m", "property": "orbital make-up of the electronic states", "method": {"name": "r²SCAN, with Löwdin's projections of the states", "program": "our DFT code", "known_error": "In our tests on 61 crystals, our DFT code and VASP agreed within 0.05 eV on a centre and 1 point on a share nine times in ten, but another choice of orbitals often changes a share by 10 to 60% of itself, and typically moves a centre by 0.1 eV, or by 0.3 for an early metal's d and 0.7 for a metal's p."}, "notes": ["Our DFT code projects the states on free atoms' orbitals, made orthogonal by Löwdin's method, and our own script averages over energy, so counts and shares are approximate.", "A shell's centre is the mean energy of the middle 80% of its filled states, over all its element's atoms, and its marks are the means around their 10% and 90% points. Its count includes its share of the bonds, so a formally empty shell has one too.", "Energies are from the Fermi level, and states are counted down to −17 eV. A shell may have gaps between its marks, so its centre is a mean and needn't be a level. Weight in a distant band can pull a mark far out, and the centre too.", "Densities of states are of both spins, and are converged to about 5%, except beside narrow peaks and in dips. Those at the Fermi level are averaged over about 0.1 eV, so beside a steep edge they take in its tail.", "The rest of the states lies in shells that aren't named, such as most elements' outer s, or in no orbital, as between the atoms. Most metals' empty p shells aren't projected on, so their neighbours' counts and shares take in part of that weight.", "The d shell of Sc is wide enough to take in part of the neighbours' states, so its weight in the filled states and at the Fermi level can be too high.", "These states are calculated without spin–orbit coupling, which would split Bi 6p and Te 5p.", "The remaining notes are on the crystal's structure and ground state.", "r²SCAN can give a metal moments that are too large, or that the real one lacks, and can choose the wrong order."], "values": {"filled_shells": {"Sc 3d": {"electrons_per_atom": 2.1, "centre_eV": -1.68, "lower_mark_eV": -5.9, "upper_mark_eV": -0.2}, "Bi 6s": {"electrons_per_atom": 1.6, "centre_eV": -11.87, "lower_mark_eV": -12.5, "upper_mark_eV": -10.5}, "Bi 6p": {"electrons_per_atom": 3.9, "centre_eV": -3.47, "lower_mark_eV": -5.6, "upper_mark_eV": -2.3}, "Te 5s": {"electrons_per_atom": 1.7, "centre_eV": -13.06, "lower_mark_eV": -13.4, "upper_mark_eV": -11.0}, "Te 5p": {"electrons_per_atom": 4.5, "centre_eV": -4.89, "lower_mark_eV": -6.0, "upper_mark_eV": -2.9}}, "states_at_the_fermi_level_per_eV_per_atom": 0.5, "mean_states_per_eV_per_atom_in_ranges_from_the_fermi_level": {"−1.5 to 0 eV": 0.63, "−0.3 to 0 eV": 0.63, "0 to 0.3 eV": 0.46, "0 to 1.5 eV": 0.95}, "shares_at_the_fermi_level_percent": {"Sc 3d": 85, "Bi 6p": 2, "Te 5p": 2, "the rest": 11}, "states_at_the_fermi_level_per_eV_per_atom_of_its_element": {"Sc 3d": 0.67, "Bi 6s": 0.003, "Bi 6p": 0.06, "Te 5s": 0.004, "Te 5p": 0.052}}, "structure": {"cell": {"a": 8.587, "c": 5.899}, "sites": [["Sc", "3f", 0.2502, 0, 0], ["Sc", "3g", 0.7475, 0, 0.5], ["Sc", "4h", "1/3", "2/3", 0.2562], ["Bi", "3f", 0.6144, 0, 0], ["Te", "3g", 0.3807, 0, 0.5]], "relaxed_in": "r²SCAN", "starting_structure": "a calculated one from the Alexandria database"}, "ground_state": {"method": "r²SCAN", "program": "our DFT code", "energy_above_hull_meV_per_atom": 75, "magnetic_order": "antiferromagnetic"}, "notes_on_the_results": {"notes": ["Within 1.5 eV of the Fermi level the density of states, per eV and atom and averaged over about 0.1 eV, is highest (1.42) at +0.65 eV. Within 1.5 eV of the Fermi level it is lowest (0.042) at the lower end of that range."]}, "run_times": {"this_property": ["Our DFT code, r²SCAN single point with density of states (32 atoms, 75 k-points, 486-point k-mesh for the density of states, spin-polarised): 4.2 min on 16 vCPUs (AMD EPYC)."]}}